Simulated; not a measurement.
{"formula": "LaIrSn5", "space_group": "P4/mmm", "property": "relaxed structure and formation energy", "method": {"name": "r²SCAN", "program": "dft", "known_error": "On alloys and other crystals with few anions or none in our tests, it missed measured formation enthalpies by 0.05 eV per atom and volumes by 1.5% on average. Its competing phases and elements may have used any of our builds. Put on one zero, their energies agreed within 0.13 meV per atom in nine of ten, but about one magnetic run in fifty ended in another state."}, "notes": ["A learned potential took the relaxation's first steps, and DFT finished it. No distortion of lower symmetry was looked for, except any that an order of spins or orbitals brings, so the crystal may be unstable against one.", "The values with spin–orbit coupling rest on a further run, with no atom moved. All the others leave it out.", "The hull is built from a list of measured and predicted phases of these elements, in the same method. Most of those were relaxed by a learned potential and then loosely by DFT, which in a few left the potential's cell as it was.", "In our tests the cohesive energies of 22 transition metals missed by 0.4 eV per atom on average, and a compound carries its elements' errors in proportion.", "The states at the Fermi level are averaged over about 0.1 eV.", "A label such as Sn1 counts that element's sites, in the structure's order.", "The formation energy is relative to double hcp La, fcc Ir and grey Sn.", "Our list of phases has no other structure of this formula, so none was compared.", "r²SCAN puts grey tin, the reference for Sn, about 0.1 eV per atom too far below white tin, the metal (against the real difference in Mehl et al., arXiv:2010.07168). So a metal's formation energy can be about 0.1 eV too high for each Sn atom, as our fit to measured intermetallics also finds, with a wide scatter. That changes its energy above the hull only where elemental Sn is a competing phase."], "values": {"formation_energy_eV_per_atom": -0.371, "energy_above_hull_meV_per_atom": 112, "cohesive_energy_eV_per_atom": 4.28, "band_gap_eV": 0.0, "states_at_fermi_level_per_eV_per_atom": 0.51, "unenhanced_sommerfeld_coefficient_mJ_per_K2_per_mol_of_atoms": 1.21, "density_g_per_cm3": 8.83, "volume_Å3_per_atom": 24.85, "magnetic_order": "none", "formation_energy_with_spin_orbit_eV_per_atom": -0.362, "band_gap_with_spin_orbit_eV": 0.0, "states_at_fermi_level_with_spin_orbit_per_eV_per_atom": 0.49, "dimensions_of_bonding": 3, "is_polar": false, "nearest_neighbours_Å": {"Ir–Sn": 2.8, "La–Sn": 3.33}, "neighbours": {"La": "12 Sn (4 at 3.33 and 8 at 3.37 Å) [cuboctahedron]", "Ir": "8 Sn at 2.80 Å [cube]", "Sn1": "4 La at 3.33 Å and 8 Sn at 3.37 Å [cuboctahedron]", "Sn2": "2 Ir at 2.80 Å, 7 Sn (1 at 3.02, 4 at 3.33 and 2 at 3.37 Å) and 2 La at 3.37 Å"}, "shortest_distances_of_other_pairs_Å": {"La–Ir": 3.92}, "lowest_mixture_of_other_formulas": [{"formula": "La3Ir4Sn13", "space_group": "Pm-3n", "share_of_atoms": 0.714, "formation_energy_eV_per_atom": -0.564, "structure_is_from": "the Materials Project"}, {"formula": "Sn", "share_of_atoms": 0.161}, {"formula": "La2Sn5", "space_group": "Cmmm", "share_of_atoms": 0.125, "formation_energy_eV_per_atom": -0.641, "structure_is_from": "the Materials Project"}], "energy_above_that_mixture_meV_per_atom": 112}, "structure": {"cell": {"a": 4.709, "c": 7.843}, "sites": [["La", "1a", 0, 0, 0], ["Ir", "1b", 0, 0, 0.5], ["Sn", "1c", 0.5, 0.5, 0], ["Sn", "4i", 0, 0.5, 0.3074]], "relaxed_in": "r²SCAN", "before_relaxation": {"source": "a calculated one from the Alexandria database", "space_group": "P4/mmm", "cell": {"a": 4.75, "c": 7.818}, "sites": [["La", "1a", 0, 0, 0], ["Ir", "1b", 0, 0, 0.5], ["Sn", "1c", 0.5, 0.5, 0], ["Sn", "4i", 0, 0.5, 0.3047]]}}, "notes_on_the_results": {"notes": ["No lower state came from starting with parallel or opposed spins."]}, "run_times": {"relaxation_and_ground_state": ["The learned potential PET-MAD, first guess at the structure, which DFT may not use (7 atoms): 11 s on 4 vCPUs (Intel Xeon).", "r²SCAN single point, 9 runs: from 8 s (7 atoms, 75 k-points, spin-polarised) to 59 s (14 atoms, 128 k-points, spin-polarised, light settings) on 4 vCPUs, summing to 3.3 min.", "r²SCAN single point (14 atoms, 96 k-points, spin-polarised, light settings): 8 s on 16 vCPUs (AMD EPYC).", "r²SCAN relaxation (7 atoms, 216 k-points, 4 steps): 13 s on 4 vCPUs (AMD EPYC).", "r²SCAN relaxation (7 atoms, 512 k-points, 4 steps): 7 s on 16 vCPUs (AMD EPYC).", "r²SCAN single point with band energies (7 atoms, 294 k-points, bands at 144 k-points): 29 s on 4 vCPUs (Intel Xeon).", "r²SCAN single point with density of states (7 atoms, 108 k-points, 864-point k-mesh for the density of states): 15 s on 4 vCPUs (Intel Xeon).", "r²SCAN+SOC single point with density of states (7 atoms, 108 k-points, 864-point k-mesh for the density of states): 13 s on 16 vCPUs (AMD EPYC).", "Together these used 25 vCPU-minutes."]}}